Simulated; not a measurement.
{"formula": "Eu(CH3ON)2(HCO2)3", "space_group": "C2", "property": "magnetic ground state among collinear orders", "method": {"name": "r²SCAN", "program": "dft", "known_error": "On compounds whose moments are Eu's in our tests, it told rightly whether a magnet has a net moment or is an antiferromagnet in 40 of 65, gave a net moment to 25 of the 51 antiferromagnets, and gave moments to all 6 that have no magnetic order. Its competing phases and elements may have used any of our builds. Put on one zero, their energies agreed within 0.13 meV per atom in nine of ten, but about one magnetic run in fifty ended in another state."}, "notes": ["The moments are spins alone, and a site's is that within a sphere whose radius is about 0.4 of its atom's shortest bond.", "r²SCAN puts Eu's filled 4f levels too high, which narrows the gap of a compound of divalent Eu or closes it, and its volume can be 5% too small. It also binds trivalent Eu too weakly, by about 0.6 eV for each Eu atom beyond its usual error, in our test against measurement.", "Beside the open 4f shell of trivalent Ce, Eu or Yb, the gap in r²SCAN usually opens at the 4f levels, and was 4 to 8 times too narrow in our tests on five oxides."], "caution": "Some of these results are doubtful; see the notes after them.", "values": {"magnetic_order": "ferromagnetic", "kind_of_order_is_decided_in_this_method": false, "net_moment_μB_per_formula_unit": 6.0, "magnetisation_T": 0.27, "site_moments_μB": {"Eu": 5.99}, "list_of_orders": [{"order": "parallel spins", "energy_meV_per_magnetic_atom": 0}, {"order": "spins opposed in all of the Eu–Eu pairs at 6.58 Å and none at 6.79 Å", "energy_meV_per_magnetic_atom": 0.3}, {"order": "spins opposed in none of the Eu–Eu pairs at 6.58 Å and half at 6.79 Å", "energy_meV_per_magnetic_atom": 0.3}, {"order": "spins opposed in all of the Eu–Eu pairs at 6.58 Å and half at 6.79 Å", "energy_meV_per_magnetic_atom": 0.5}]}, "structure": {"cell": {"a": 11.521, "b": 7.176, "c": 6.582, "beta": 108.89}, "sites": [["N", "4c", 0.1499, 0, 0.9699], ["H", "2a", 0, 0.5902, 0], ["H", "4c", 0.0132, 0.9682, 0.6871], ["H", "4c", 0.123, 0.1345, 0.9692], ["H", "4c", 0.1941, 0.1663, 0.3824], ["H", "4c", 0.2172, 0.9455, 0.0975], ["Eu", "2b", 0, 0.5179, 0.5], ["C", "2a", 0, 0.4378, 0], ["C", "4c", 0.0892, 0.8959, 0.8057], ["C", "4c", 0.2435, 0.2309, 0.5386], ["O", "4c", 0.0052, 0.3554, 0.8338], ["O", "4c", 0.1129, 0.7297, 0.7813], ["O", "4c", 0.1453, 0.6953, 0.3754], ["O", "4c", 0.182, 0.3367, 0.6182]], "relaxed_in": "r²SCAN", "starting_structure": "a measured one from the Crystallography Open Database"}, "ground_state": {"method": "r²SCAN", "program": "dft", "energy_above_hull_meV_per_atom": 128}, "notes_on_the_results": {"notes": ["By their coarse meshes of k-points, the list's energies can be several meV off.", "The lowest orders that were compared lie within 1 meV per magnetic atom of each other, so in this method the crystal would order only below about 10 K, if at all, unless other pairs of spins couple more strongly.", "Its Eu has a moment of about 6 μB, which marks it as trivalent, or nearly so. The real trivalent ion has no moment in its ground state, since its orbital moment, which is left out here, cancels its spin. r²SCAN also puts its one empty majority-spin 4f level at or just above the Fermi level, which closes any real gap or makes it far too narrow.", "The magnetic order is undecided, since the lowest states are too close to rank with confidence. One of them has opposed spins and no net moment, and the values are for another.", "This is the lowest state found from six collinear starts. The list's distances and energies, per Eu, are from rougher runs with fewer k-points, on the structure relaxed from parallel spins. With the full k-points, and relaxed only where that promised a gain, the best other state lies 0.3 meV per Eu higher. The gap depends on the order: in r²SCAN and on the same k-points, another state, with opposed spins and no net moment, has a gap that is 0.06 eV wider. The list leaves out further states, from +0.6 up."]}}